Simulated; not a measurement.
{"formula": "InPS4", "space_group": "I-4", "property": "Seebeck coefficient against doping and temperature", "of": {"carriers": "electrons"}, "method": {"name": "Boltzmann equation at a constant relaxation time, on HSE06's bands with spin–orbit coupling, as our own script fitted them to its levels and r²SCAN's", "program": "The DFT code and BoltzTraP2 26.3.1"}, "notes": ["BoltzTraP2 interpolated the bands from 215 k-points that symmetry leaves distinct, and misses further points near the edges by about 1 meV.", "Each mass is that of one parabolic band with as many electrons and the same conductivity or Seebeck coefficient.", "The values without an axis are for grains of all orientations side by side.", "While one sign of carrier conducts, the coefficient depends on how the relaxation time changes with energy, and not on its length. The second set of values has scattering in proportion to the density of states, which in doped crystals missed measurements by more, nearly always falling short, and sometimes had the wrong sign.", "Doping only moves the Fermi level in the static crystal's bands, which is crude at 10²¹ per cm³. Phonon drag and polarons are left out, and whether the crystal can be so doped or so heated isn't calculated.", "The remaining notes are on the crystal's structure and ground state.", "The gap in r²SCAN is typically 20 to 30% too narrow, by our tests."], "caution": "Some of these results are doubtful; see the notes after them.", "values": {"net_doping_per_cm3": [1e+18, 1e+19, 1e+20, 1e+21], "seebeck_coefficient_microvolt_per_K": {"300 K": [-397, -215, -120, -59], "600 K": [-580, -387, -226, -111], "900 K": [-691, -494, -306, -150]}, "seebeck_coefficient_with_scattering_by_density_of_states_microvolt_per_K": {"300 K": [-321, -136, 5, 18], "600 K": [-442, -248, -75, 20], "900 K": [-544, -346, -157, -12]}, "seebeck_coefficient_by_axis_microvolt_per_K": {"a": {"300 K": [-397, -215, -118, -61], "600 K": [-579, -386, -225, -112], "900 K": [-690, -493, -305, -149]}, "c": {"300 K": [-396, -214, -123, -54], "600 K": [-582, -389, -228, -109], "900 K": [-694, -497, -309, -153]}}, "conductivity_over_relaxation_time_1e18_per_ohm_m_s": {"300 K": [0.062, 0.6, 4.7, 25], "600 K": [0.039, 0.38, 3.3, 19], "900 K": [0.022, 0.22, 2.1, 15]}, "conductivity_over_relaxation_time_by_axis_1e18_per_ohm_m_s": {"a": {"300 K": [0.066, 0.64, 5.0, 26], "600 K": [0.042, 0.41, 3.5, 20], "900 K": [0.024, 0.24, 2.2, 15]}, "c": {"300 K": [0.054, 0.52, 4.1, 23], "600 K": [0.034, 0.34, 2.9, 17], "900 K": [0.02, 0.2, 1.8, 13]}}, "fermi_level_above_the_conduction_band_bottom_eV": {"300 K": [-0.05, 0.02, 0.12, 0.26], "600 K": [-0.19, -0.07, 0.06, 0.22], "900 K": [-0.39, -0.21, -0.03, 0.17]}, "conductivity_mass_in_electron_masses": {"300 K": [0.45, 0.47, 0.6, 1.1], "600 K": [0.72, 0.73, 0.86, 1.5], "900 K": [1.3, 1.3, 1.4, 1.9]}, "seebeck_mass_in_electron_masses": {"300 K": [0.47, 0.51, 0.97, 2.0], "600 K": [0.98, 1.0, 1.3, 2.0], "900 K": [1.5, 1.6, 1.7, 2.0]}, "highest_power_factor_over_relaxation_time_1e10_W_per_m_K2_s": {"300 K": 9.8, "600 K": 25, "900 K": 33}, "doping_at_that_power_factor_per_cm3": {"300 K": 4e+20, "600 K": 6e+20, "900 K": 8e+20}, "seebeck_coefficient_at_that_power_factor_microvolt_per_K": {"300 K": -81, "600 K": -132, "900 K": -164}, "with_a_coefficient_of_at_least_100_microvolt_per_K": {"highest_power_factor_over_relaxation_time_1e10_W_per_m_K2_s": {"300 K": 8.9}, "doping_at_that_power_factor_per_cm3": {"300 K": 2e+20}, "seebeck_coefficient_at_that_power_factor_microvolt_per_K": {"300 K": -100}}, "gap_of_these_bands_eV": 3.5}, "structure": {"cell": {"a": 5.757, "c": 9.043}, "sites": [["In", "2a", 0, 0, 0], ["P", "2c", 0, 0.5, 0.25], ["S", "8g", 0.1953, 0.2688, 0.3693]], "relaxed_in": "r²SCAN", "starting_structure": "a measured one from the Crystallography Open Database"}, "ground_state": {"method": "r²SCAN", "program": "dft", "energy_above_hull_meV_per_atom": 0, "magnetic_order": "none"}, "notes_on_the_results": {"notes": ["The bands are r²SCAN's, corrected by a fit to HSE06's own levels at 56 k-points. Near the edges the fit misses a point that is left out of it by about 3 meV, on average.", "The bands have a gap of 3.50 eV, against a gap of 2.87 eV in r²SCAN with spin–orbit coupling.", "Within 0.3 eV of their bottom, the conduction bands have minima at Γ (one valley), at the zone-boundary point k = (0.5, 0.5, 0) (2 valleys, 0.12 eV higher) and at the zone-boundary point k = (0, 0, 1) (one valley, 0.18 eV higher). Here k is in the reciprocal axes of the conventional cell. Valleys with a barrier of under 15 meV between them count as one.", "The highest power factor is sought among the dopings of 10¹⁷ to 10²¹ per cm³ that give the coefficient the carriers' own sign, and leave the Fermi level within 0.5 eV of the gap. At 300 K its coefficient is under 100 μV/K in size, so the carriers' own conduction of heat would leave a poor thermoelectric.", "The remaining notes are on the crystal's structure and ground state.", "Learned potentials relaxed some other structures of this formula and put them higher, and DFT didn't calculate them, so one may still be lower."], "on_the_method": {"known_error": "In our only tests with gaps over 1 eV in r²SCAN, on three oxides and TiCoSb, whose gaps reach 2.2 eV, it fell short of all 14 measured coefficients, typically by a third."}}, "run_times": {"this_property": ["r²SCAN+SOC single point with band energies, 3 runs (6 atoms, 4×4×4 k-mesh): from 9 s (bands at 34 k-points) to 23 s (bands at 187 k-points) on 16 vCPUs (AMD EPYC), summing to 42 s.", "r²SCAN+SOC single point with band energies (6 atoms, 4×4×4 k-mesh, bands at 8 k-points): 11 s on 4 vCPUs (AMD EPYC).", "Gaussian-process model of a hybrid's correction to the bands, 3 runs: 2 to 3 s each on 4 vCPUs (AMD EPYC), summing to 7 s.", "HSE06+SOC single point with band energies, 2 runs (6 atoms, 32 k-points, light settings): 64 s (bands at 20 k-points) and 2.0 min (bands at 28 k-points) on 16 vCPUs (AMD EPYC).", "BoltzTraP2, band interpolation and Boltzmann transport (6 atoms, 10 bands, 215 irreducible k-points): 6 s on 4 vCPUs (AMD EPYC).", "BoltzTraP2, band interpolation and search for valleys (6 atoms, 10 bands, 215 irreducible k-points): 3 s on 4 vCPUs (AMD EPYC).", "Together these used 62 vCPU-minutes."]}}